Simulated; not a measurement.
{"material": "monolayer PtSe₂ on RuAl(110)", "family": "contacts to monolayer semiconductors", "design": {"channel": "PtSe2", "contact": "RuAl", "face": null}, "system": "monolayer PtSe₂ on RuAl(110)", "channel": "PtSe₂", "contact": "RuAl", "contact_structure": "B2", "contact_face": "(110)", "method": "One unstrained sheet on a slab of the contact, relaxed in r²SCAN+rVV10 by our DFT code, with 0.1 eV of Gaussian smearing, from a structure that the learned potential PET-MAD had chosen and relaxed. The free sheet's HSE06 band edges, with spin–orbit shifts from r²SCAN in VASP, are placed by the electrostatic potential at the sheet's innermost atoms. The values are the cells' weighted mean.", "check_against_measurements": {"summary": "Against published spectra of 18 monolayers on clean conductors (such as those of Bruix et al.), hole barriers were 0.20 eV off (root mean square, and 0.64 at worst), and the change from one channel to another 0.13 eV off, while three monolayer transistors' electron barriers (Xing et al. and Liu et al.) were 0.16 to 0.63 eV under the calculated ones. The change from one contact to another is much less sure: in those spectra it was 0.23 eV off, no better than predicting no change (0.20), and in devices, mostly of thicker flakes that were calculated as one sheet, it was 0.34 eV off against 0.42, a gain that rests on one laboratory's series, with only 5 of 14 large calculated changes measured at half their size or more. One more measured contact gave no result, as its relaxation didn't settle. A later comparison, with one spectrum each of MoSSe, WSSe, PtTe₂, phosphorene, arsenene and PbI₂ (such as that of Sakano et al.), was worse: their hole barriers were 0.38 eV off (0.73 for phosphorene), and a change of channel 0.41 eV, against 0.73 for predicting none. Beyond those, only the dichalcogenides of Mo and W, PtSe₂, InSe and GaSe were compared. The other properties, the metallic compounds and most of the other contacts weren't.", "properties": {"electron barrier": {"bar": "missed, with an error of 0.23 eV in a change of contact in spectra, against 0.20 for predicting no change, though it met the bar in devices and, over all the spectra, for a change of channel", "least_change_taken_as_resolved": "0.45 eV"}, "hole barrier": {"bar": "missed, with an error of 0.23 eV in a change of contact in spectra, against 0.20 for predicting no change, though it met the bar in devices and, over all the spectra, for a change of channel", "least_change_taken_as_resolved": "0.45 eV"}}, "failed": {"a barrier's change between two contacts, against spectra": "an error in a change of 0.23 eV, against a bar of 0.40 and 0.20 for predicting no change, though it beat that against devices"}}, "limits": "This is an ideal, clean and static contact to an undoped sheet, unlike a metal that is evaporated straight onto one. The free sheet's edges are moved rigidly, which leaves out the contact's screening of the gap and the mixing of their states. Barriers read from transistors can be far lower. Only pure Fe, Co and Ni have spin, and no charge density wave is looked for. The sheet can shift one thin slab's work function by up to about 0.3 eV.", "caution": "Some of these results are doubtful; see the notes after them.", "definitions": "The electron barrier is the sheet's conduction edge less the Fermi level, and the hole barrier the Fermi level less its valence edge. The spacing is between the two facing planes of atoms. The work of separation parts the two without letting either relax.", "free_sheet": {"structure": "1T", "lattice_A": [3.684, 3.684], "ionisation_energy_eV": 5.874, "electron_affinity_eV": 4.133}, "values": {"electron_barrier_eV": 1.118, "hole_barrier_eV": 0.623, "work_function_of_slab_underside_eV": 4.837, "vacuum_level_change_on_adding_sheet_eV": 0.195, "rigid_work_of_separation_J_per_m2": 1.813, "spacing_between_outer_planes_A": 2.302}, "cells": [{"contact_thickness": "5 planes", "contact_strains": [0.0448, -0.0202], "area_A2": 141.08, "weight": 0.5, "values": {"electron_barrier_eV": 1.125, "hole_barrier_eV": 0.616, "work_function_of_slab_underside_eV": 4.835, "vacuum_level_change_on_adding_sheet_eV": 0.203, "rigid_work_of_separation_J_per_m2": 1.816, "spacing_between_outer_planes_A": 2.302}, "largest_force_eV_per_A": 0.028, "structure_from_learned_potential": {"cell_A": [[0.0, 12.763, 0.0], [-11.053, -6.382, 0.0], [0.0, 0.0, 27.493]], "symbols": ["Pt", "Se", "Se", "Pt", "Se", "Se", "Pt", "Se", "Se", "Pt", "Se", "Se", "Pt", "Se", "Se", "Pt", "Se", "Se", "Pt", "Se", "Se", "Pt", "Se", "Se", "Pt", "Se", "Se", "Pt", "Se", "Se", "Pt", "Se", "Se", "Pt", "Se", "Se", "Ru", "Ru", "Ru", "Ru", "Ru", "Ru", "Ru", "Ru", "Ru", "Ru", "Ru", "Al", "Al", "Al", "Al", "Al", "Al", "Al", "Al", "Al", "Al", "Al", "Ru", "Ru", "Ru", "Ru", "Ru", "Ru", "Ru", "Ru", "Ru", "Ru", "Ru", "Al", "Al", "Al", "Al", "Al", "Al", "Al", "Al", "Al", "Al", "Al", "Ru", "Ru", "Ru", "Ru", "Ru", "Ru", "Ru", "Ru", "Ru", "Ru", "Ru", "Al", "Al", "Al", "Al", "Al", "Al", "Al", "Al", "Al", "Al", "Al", "Ru", "Ru", "Ru", "Ru", "Ru", "Ru", "Ru", "Ru", "Ru", "Ru", "Ru", "Al", "Al", "Al", "Al", "Al", "Al", "Al", "Al", "Al", "Al", "Al", "Ru", "Ru", "Ru", "Ru", "Ru", "Ru", "Ru", "Ru", "Ru", "Ru", "Ru", "Al", "Al", "Al", "Al", "Al", "Al", "Al", "Al", "Al", "Al", "Al"], "positions_A": [[-17.786, 0.243, 19.056], [-17.786, 2.361, 20.421], [-15.976, 1.216, 17.679], [-14.116, 0.178, 19.048], [-14.072, 2.336, 20.399], [-12.218, 1.223, 17.756], [-15.934, 3.343, 19.032], [-15.906, 5.46, 20.372], [-14.077, 4.274, 17.664], [-17.789, 6.546, 19.102], [-17.742, 8.682, 20.44], [-16.03, 7.446, 17.572], [-12.211, 3.366, 19.016], [-12.174, 5.554, 20.246], [-10.381, 4.5, 17.53], [-14.106, 6.486, 18.912], [-14.068, 8.615, 20.232], [-12.4, 7.612, 17.453], [-15.963, 9.732, 19.043], [-15.975, 11.879, 20.394], [-14.221, 10.869, 17.663], [-8.564, 3.443, 19.114], [-8.651, 5.626, 20.346], [-6.764, 4.465, 17.763], [-10.408, 6.665, 18.839], [-10.497, 8.725, 20.258], [-8.487, 7.825, 17.635], [-12.279, 9.779, 18.886], [-12.264, 11.888, 20.367], [-10.357, 10.957, 17.716], [-8.564, 9.848, 19.088], [-8.56, 11.93, 20.493], [-6.687, 10.816, 17.588], [-10.382, 12.997, 19.113], [-10.388, 15.135, 20.459], [-8.452, 14.12, 17.739], [-0.039, -0.004, 15.644], [-1.95, 2.264, 15.373], [-5.085, -0.502, 15.453], [-7.991, -3.559, 15.509], [-1.022, 7.557, 15.412], [-3.934, 4.578, 15.396], [-7.128, 1.75, 15.471], [-10.049, -1.242, 15.422], [-3.05, 9.957, 15.393], [-5.932, 6.957, 15.466], [-9.117, 4.162, 15.43], [-8.526, 6.665, 15.196], [-10.511, -3.769, 15.208], [-2.542, -0.299, 15.208], [-5.516, 9.582, 15.215], [-9.598, 1.434, 15.251], [-1.481, 4.975, 15.23], [-4.511, 2.064, 15.217], [-7.572, -0.867, 15.222], [-0.553, 10.102, 15.225], [-3.479, 7.264, 15.231], [-6.518, 4.343, 15.23], [-9.546, -4.931, 13.246], [-0.502, 3.771, 13.246], [-3.517, 0.87, 13.246], [-6.532, -2.03, 13.246], [-10.551, 2.611, 13.246], [-2.512, 6.092, 13.246], [-5.527, 3.191, 13.246], [-8.541, 0.29, 13.246], [-1.507, 11.313, 13.246], [-4.522, 8.412, 13.246], [-7.536, 5.511, 13.246], [-7.034, 8.122, 13.267], [-9.044, -2.321, 13.267], [-1.005, 1.16, 13.267], [-4.019, -1.74, 13.267], [-8.039, 2.901, 13.267], [-11.053, 0.0, 13.267], [-3.014, 3.481, 13.267], [-6.029, 0.58, 13.267], [-10.048, 5.221, 13.267], [-2.01, 8.702, 13.267], [-5.024, 5.802, 13.267], [-8.039, -3.481, 11.16], [-10.048, -1.16, 11.16], [-2.01, 2.321, 11.16], [-5.024, -0.58, 11.16], [-9.044, 4.061, 11.16], [-1.005, 7.542, 11.16], [-4.019, 4.641, 11.16], [-7.034, 1.74, 11.16], [-11.053, -6.382, 11.16], [-3.014, 9.862, 11.16], [-6.029, 6.962, 11.16], [-5.527, -3.191, 11.16], [-7.536, -0.87, 11.16], [-10.551, -3.771, 11.16], [-2.512, -0.29, 11.16], [-6.532, 4.351, 11.16], [-9.546, 1.45, 11.16], [-1.507, 4.931, 11.16], [-4.522, 2.03, 11.16], [-8.541, 6.672, 11.16], [-0.502, 10.153, 11.16], [-3.517, 7.252, 11.16], [-6.532, -2.03, 9.088], [-8.541, 0.29, 9.088], [-0.502, 3.771, 9.088], [-3.517, 0.87, 9.088], [-7.536, 5.511, 9.088], [-10.551, 2.611, 9.088], [-2.512, 6.092, 9.088], [-5.527, 3.191, 9.088], [-9.546, -4.931, 9.088], [-1.507, 11.313, 9.088], [-4.522, 8.412, 9.088], [-4.019, -1.74, 9.058], [-6.029, 0.58, 9.058], [-9.044, -2.321, 9.058], [-1.005, 1.16, 9.058], [-5.024, 5.802, 9.058], [-8.039, 2.901, 9.058], [-11.053, 0.0, 9.058], [-3.014, 3.481, 9.058], [-7.034, 8.122, 9.058], [-10.048, 5.221, 9.058], [-2.01, 8.702, 9.058], [-5.024, -0.58, 7.0], [-7.034, 1.74, 7.0], [-10.048, -1.16, 7.0], [-2.01, 2.321, 7.0], [-6.029, 6.962, 7.0], [-9.044, 4.061, 7.0], [-1.005, 7.542, 7.0], [-4.019, 4.641, 7.0], [-8.039, -3.481, 7.0], [-11.053, -6.382, 7.0], [-3.014, 9.862, 7.0], [-2.512, -0.29, 7.037], [-4.522, 2.03, 7.037], [-7.536, -0.87, 7.037], [-10.551, -3.771, 7.037], [-3.517, 7.252, 7.037], [-6.532, 4.351, 7.037], [-9.546, 1.45, 7.037], [-1.507, 4.931, 7.037], [-5.527, -3.191, 7.037], [-8.541, 6.672, 7.037], [-0.502, 10.153, 7.037]]}, "structure_after_dft": {"cell_A": [[0.0, 12.763, 0.0], [-11.053, -6.382, 0.0], [0.0, 0.0, 27.493]], "symbols": ["Pt", "Se", "Se", "Pt", "Se", "Se", "Pt", "Se", "Se", "Pt", "Se", "Se", "Pt", "Se", "Se", "Pt", "Se", "Se", "Pt", "Se", "Se", "Pt", "Se", "Se", "Pt", "Se", "Se", "Pt", "Se", "Se", "Pt", "Se", "Se", "Pt", "Se", "Se", "Ru", "Ru", "Ru", "Ru", "Ru", "Ru", "Ru", "Ru", "Ru", "Ru", "Ru", "Al", "Al", "Al", "Al", "Al", "Al", "Al", "Al", "Al", "Al", "Al", "Ru", "Ru", "Ru", "Ru", "Ru", "Ru", "Ru", "Ru", "Ru", "Ru", "Ru", "Al", "Al", "Al", "Al", "Al", "Al", "Al", "Al", "Al", "Al", "Al", "Ru", "Ru", "Ru", "Ru", "Ru", "Ru", "Ru", "Ru", "Ru", "Ru", "Ru", "Al", "Al", "Al", "Al", "Al", "Al", "Al", "Al", "Al", "Al", "Al", "Ru", "Ru", "Ru", "Ru", "Ru", "Ru", "Ru", "Ru", "Ru", "Ru", "Ru", "Al", "Al", "Al", "Al", "Al", "Al", "Al", "Al", "Al", "Al", "Al", "Ru", "Ru", "Ru", "Ru", "Ru", "Ru", "Ru", "Ru", "Ru", "Ru", "Ru", "Al", "Al", "Al", "Al", "Al", "Al", "Al", "Al", "Al", "Al", "Al"], "positions_A": [[-17.735, 0.206, 19.025], [-17.75, 2.337, 20.338], [-15.924, 1.211, 17.662], [-14.056, 0.184, 19.037], [-14.034, 2.346, 20.372], [-12.158, 1.228, 17.751], [-15.886, 3.344, 19.002], [-15.858, 5.449, 20.33], [-14.012, 4.279, 17.665], [-17.746, 6.513, 19.089], [-17.693, 8.628, 20.409], [-15.951, 7.423, 17.566], [-12.161, 3.358, 19.02], [-12.123, 5.541, 20.251], [-10.317, 4.468, 17.544], [-14.033, 6.491, 18.924], [-14.002, 8.594, 20.25], [-12.337, 7.629, 17.442], [-15.889, 9.703, 19.059], [-15.929, 11.876, 20.366], [-14.172, 10.858, 17.672], [-8.521, 3.408, 19.114], [-8.588, 5.606, 20.325], [-6.688, 4.395, 17.78], [-10.366, 6.63, 18.837], [-10.438, 8.7, 20.215], [-8.442, 7.731, 17.581], [-12.225, 9.777, 18.885], [-12.197, 11.892, 20.33], [-10.31, 10.943, 17.688], [-8.523, 9.799, 19.016], [-8.504, 11.853, 20.413], [-6.524, 10.848, 17.393], [-10.339, 12.973, 19.086], [-10.335, 15.114, 20.434], [-8.378, 14.104, 17.711], [-0.045, -0.022, 15.62], [-1.969, 2.261, 15.361], [-5.084, -0.545, 15.455], [-7.989, -3.525, 15.526], [-1.017, 7.548, 15.394], [-3.935, 4.587, 15.386], [-7.137, 1.754, 15.453], [-10.05, -1.228, 15.378], [-3.032, 9.923, 15.381], [-5.937, 6.969, 15.461], [-9.115, 4.142, 15.404], [-8.534, 6.653, 15.17], [-10.518, -3.771, 15.186], [-2.546, -0.308, 15.188], [-5.509, 9.576, 15.181], [-9.606, 1.436, 15.23], [-1.478, 4.973, 15.217], [-4.53, 2.058, 15.202], [-7.576, -0.842, 15.186], [-0.548, 10.102, 15.212], [-3.475, 7.249, 15.214], [-6.517, 4.341, 15.221], [-9.546, -4.931, 13.224], [-0.502, 3.771, 13.224], [-3.517, 0.87, 13.224], [-6.532, -2.03, 13.224], [-10.551, 2.611, 13.224], [-2.512, 6.092, 13.224], [-5.527, 3.191, 13.224], [-8.541, 0.29, 13.224], [-1.507, 11.313, 13.224], [-4.522, 8.412, 13.224], [-7.536, 5.511, 13.224], [-7.034, 8.122, 13.288], [-9.044, -2.321, 13.288], [-1.005, 1.16, 13.288], [-4.019, -1.74, 13.288], [-8.039, 2.901, 13.288], [-11.053, 0.0, 13.288], [-3.014, 3.481, 13.288], [-6.029, 0.58, 13.288], [-10.048, 5.221, 13.288], [-2.01, 8.702, 13.288], [-5.024, 5.802, 13.288], [-8.039, -3.481, 11.185], [-10.048, -1.16, 11.185], [-2.01, 2.321, 11.185], [-5.024, -0.58, 11.185], [-9.044, 4.061, 11.185], [-1.005, 7.542, 11.185], [-4.019, 4.641, 11.185], [-7.034, 1.74, 11.185], [-11.053, -6.382, 11.185], [-3.014, 9.862, 11.185], [-6.029, 6.962, 11.185], [-5.527, -3.191, 11.155], [-7.536, -0.87, 11.155], [-10.551, -3.771, 11.155], [-2.512, -0.29, 11.155], [-6.532, 4.351, 11.155], [-9.546, 1.45, 11.155], [-1.507, 4.931, 11.155], [-4.522, 2.03, 11.155], [-8.541, 6.672, 11.155], [-0.502, 10.153, 11.155], [-3.517, 7.252, 11.155], [-6.532, -2.03, 9.098], [-8.541, 0.29, 9.098], [-0.502, 3.771, 9.098], [-3.517, 0.87, 9.098], [-7.536, 5.511, 9.098], [-10.551, 2.611, 9.098], [-2.512, 6.092, 9.098], [-5.527, 3.191, 9.098], [-9.546, -4.931, 9.098], [-1.507, 11.313, 9.098], [-4.522, 8.412, 9.098], [-4.019, -1.74, 9.104], [-6.029, 0.58, 9.104], [-9.044, -2.321, 9.104], [-1.005, 1.16, 9.104], [-5.024, 5.802, 9.104], [-8.039, 2.901, 9.104], [-11.053, 0.0, 9.104], [-3.014, 3.481, 9.104], [-7.034, 8.122, 9.104], [-10.048, 5.221, 9.104], [-2.01, 8.702, 9.104], [-5.024, -0.58, 7.033], [-7.034, 1.74, 7.033], [-10.048, -1.16, 7.033], [-2.01, 2.321, 7.033], [-6.029, 6.962, 7.033], [-9.044, 4.061, 7.033], [-1.005, 7.542, 7.033], [-4.019, 4.641, 7.033], [-8.039, -3.481, 7.033], [-11.053, -6.382, 7.033], [-3.014, 9.862, 7.033], [-2.512, -0.29, 7.042], [-4.522, 2.03, 7.042], [-7.536, -0.87, 7.042], [-10.551, -3.771, 7.042], [-3.517, 7.252, 7.042], [-6.532, 4.351, 7.042], [-9.546, 1.45, 7.042], [-1.507, 4.931, 7.042], [-5.527, -3.191, 7.042], [-8.541, 6.672, 7.042], [-0.502, 10.153, 7.042]]}}, {"contact_thickness": "6 planes", "contact_strains": [0.0448, -0.0202], "area_A2": 141.08, "weight": 0.5, "values": {"electron_barrier_eV": 1.112, "hole_barrier_eV": 0.63, "work_function_of_slab_underside_eV": 4.839, "vacuum_level_change_on_adding_sheet_eV": 0.187, "rigid_work_of_separation_J_per_m2": 1.81, "spacing_between_outer_planes_A": 2.302}, "largest_force_eV_per_A": 0.025, "structure_from_learned_potential": {"cell_A": [[0.0, 12.763, 0.0], [-11.053, -6.382, 0.0], [0.0, 0.0, 29.588]], "symbols": ["Pt", "Se", "Se", "Pt", "Se", "Se", "Pt", "Se", "Se", "Pt", "Se", "Se", "Pt", "Se", "Se", "Pt", "Se", "Se", "Pt", "Se", "Se", "Pt", "Se", "Se", "Pt", "Se", "Se", "Pt", "Se", "Se", "Pt", "Se", "Se", "Pt", "Se", "Se", "Ru", "Ru", "Ru", "Ru", "Ru", "Ru", "Ru", "Ru", "Ru", "Ru", "Ru", "Al", "Al", "Al", "Al", "Al", "Al", "Al", "Al", "Al", "Al", "Al", "Ru", "Ru", "Ru", "Ru", "Ru", "Ru", "Ru", "Ru", "Ru", "Ru", "Ru", "Al", "Al", "Al", "Al", "Al", "Al", "Al", "Al", "Al", "Al", "Al", "Ru", "Ru", "Ru", "Ru", "Ru", "Ru", "Ru", "Ru", "Ru", "Ru", "Ru", "Al", "Al", "Al", "Al", "Al", "Al", "Al", "Al", "Al", "Al", "Al", "Ru", "Ru", "Ru", "Ru", "Ru", "Ru", "Ru", "Ru", "Ru", "Ru", "Ru", "Al", "Al", "Al", "Al", "Al", "Al", "Al", "Al", "Al", "Al", "Al", "Ru", "Ru", "Ru", "Ru", "Ru", "Ru", "Ru", "Ru", "Ru", "Ru", "Ru", "Al", "Al", "Al", "Al", "Al", "Al", "Al", "Al", "Al", "Al", "Al", "Ru", "Ru", "Ru", "Ru", "Ru", "Ru", "Ru", "Ru", "Ru", "Ru", "Ru", "Al", "Al", "Al", "Al", "Al", "Al", "Al", "Al", "Al", "Al", "Al"], "positions_A": [[-9.086, 7.068, 21.003], [-9.05, 9.199, 22.319], [-7.379, 8.194, 19.546], [-5.388, 7.249, 20.929], [-5.476, 9.308, 22.351], [-3.468, 8.412, 19.726], [-7.258, 10.362, 20.977], [-7.242, 12.47, 22.456], [-5.335, 11.54, 19.808], [-9.095, 13.524, 21.137], [-9.053, 15.679, 22.49], [-7.196, 14.568, 19.846], [-3.543, 10.432, 21.183], [-3.538, 12.516, 22.588], [-1.668, 11.4, 19.685], [-5.359, 13.58, 21.204], [-5.366, 15.718, 22.55], [-3.43, 14.702, 19.831], [-7.191, 16.712, 21.108], [-7.153, 18.9, 22.337], [-5.363, 17.847, 19.621], [0.14, 10.307, 21.125], [0.17, 12.423, 22.465], [1.996, 11.237, 19.756], [-1.713, 13.511, 21.195], [-1.667, 15.65, 22.528], [0.042, 14.411, 19.661], [-3.543, 16.789, 21.203], [-3.63, 18.973, 22.434], [-1.746, 17.814, 19.848], [0.11, 16.697, 21.127], [0.098, 18.842, 22.48], [1.855, 17.834, 19.752], [-1.713, 19.973, 21.145], [-1.713, 22.087, 22.514], [0.097, 20.944, 19.769], [-0.059, 0.078, 17.543], [-2.102, 2.328, 17.562], [-5.025, -0.661, 17.513], [-7.98, -3.537, 17.464], [-0.909, 7.538, 17.556], [-4.091, 4.741, 17.523], [-7.051, 1.756, 17.503], [-9.964, -1.223, 17.486], [-2.969, 9.785, 17.597], [-6.069, 6.957, 17.733], [-9.08, 4.155, 17.483], [-8.57, 6.662, 17.295], [-10.54, -3.737, 17.302], [-2.546, -0.287, 17.31], [-5.488, 9.575, 17.295], [-9.509, 1.462, 17.317], [-1.494, 4.924, 17.316], [-4.572, 2.015, 17.338], [-7.51, -0.827, 17.317], [-0.492, 10.164, 17.302], [-3.503, 7.245, 17.282], [-6.582, 4.3, 17.312], [-9.546, -4.931, 15.332], [-0.502, 3.771, 15.332], [-3.517, 0.87, 15.332], [-6.532, -2.03, 15.332], [-10.551, 2.611, 15.332], [-2.512, 6.092, 15.332], [-5.527, 3.191, 15.332], [-8.541, 0.29, 15.332], [-1.507, 11.313, 15.332], [-4.522, 8.412, 15.332], [-7.536, 5.511, 15.332], [-7.034, 8.122, 15.364], [-9.044, -2.321, 15.364], [-1.005, 1.16, 15.364], [-4.019, -1.74, 15.364], [-8.039, 2.901, 15.364], [-11.053, 0.0, 15.364], [-3.014, 3.481, 15.364], [-6.029, 0.58, 15.364], [-10.048, 5.221, 15.364], [-2.01, 8.702, 15.364], [-5.024, 5.802, 15.364], [-8.039, -3.481, 13.264], [-10.048, -1.16, 13.264], [-2.01, 2.321, 13.264], [-5.024, -0.58, 13.264], [-9.044, 4.061, 13.264], [-1.005, 7.542, 13.264], [-4.019, 4.641, 13.264], [-7.034, 1.74, 13.264], [-11.053, -6.382, 13.264], [-3.014, 9.862, 13.264], [-6.029, 6.962, 13.264], [-5.527, -3.191, 13.238], [-7.536, -0.87, 13.238], [-10.551, -3.771, 13.238], [-2.512, -0.29, 13.238], [-6.532, 4.351, 13.238], [-9.546, 1.45, 13.238], [-1.507, 4.931, 13.238], [-4.522, 2.03, 13.238], [-8.541, 6.672, 13.238], [-0.502, 10.153, 13.238], [-3.517, 7.252, 13.238], [-6.532, -2.03, 11.148], [-8.541, 0.29, 11.148], [-0.502, 3.771, 11.148], [-3.517, 0.87, 11.148], [-7.536, 5.511, 11.148], [-10.551, 2.611, 11.148], [-2.512, 6.092, 11.148], [-5.527, 3.191, 11.148], [-9.546, -4.931, 11.148], [-1.507, 11.313, 11.148], [-4.522, 8.412, 11.148], [-4.019, -1.74, 11.18], [-6.029, 0.58, 11.18], [-9.044, -2.321, 11.18], [-1.005, 1.16, 11.18], [-5.024, 5.802, 11.18], [-8.039, 2.901, 11.18], [-11.053, 0.0, 11.18], [-3.014, 3.481, 11.18], [-7.034, 8.122, 11.18], [-10.048, 5.221, 11.18], [-2.01, 8.702, 11.18], [-5.024, -0.58, 9.099], [-7.034, 1.74, 9.099], [-10.048, -1.16, 9.099], [-2.01, 2.321, 9.099], [-6.029, 6.962, 9.099], [-9.044, 4.061, 9.099], [-1.005, 7.542, 9.099], [-4.019, 4.641, 9.099], [-8.039, -3.481, 9.099], [-11.053, -6.382, 9.099], [-3.014, 9.862, 9.099], [-2.512, -0.29, 9.049], [-4.522, 2.03, 9.049], [-7.536, -0.87, 9.049], [-10.551, -3.771, 9.049], [-3.517, 7.252, 9.049], [-6.532, 4.351, 9.049], [-9.546, 1.45, 9.049], [-1.507, 4.931, 9.049], [-5.527, -3.191, 9.049], [-8.541, 6.672, 9.049], [-0.502, 10.153, 9.049], [-3.517, 0.87, 7.0], [-5.527, 3.191, 7.0], [-8.541, 0.29, 7.0], [-0.502, 3.771, 7.0], [-4.522, 8.412, 7.0], [-7.536, 5.511, 7.0], [-10.551, 2.611, 7.0], [-2.512, 6.092, 7.0], [-6.532, -2.03, 7.0], [-9.546, -4.931, 7.0], [-1.507, 11.313, 7.0], [-1.005, 1.16, 7.046], [-3.014, 3.481, 7.046], [-6.029, 0.58, 7.046], [-9.044, -2.321, 7.046], [-2.01, 8.702, 7.046], [-5.024, 5.802, 7.046], [-8.039, 2.901, 7.046], [-11.053, 0.0, 7.046], [-4.019, -1.74, 7.046], [-7.034, 8.122, 7.046], [-10.048, 5.221, 7.046]]}, "structure_after_dft": {"cell_A": [[0.0, 12.763, 0.0], [-11.053, -6.382, 0.0], [0.0, 0.0, 29.588]], "symbols": ["Pt", "Se", "Se", "Pt", "Se", "Se", "Pt", "Se", "Se", "Pt", "Se", "Se", "Pt", "Se", "Se", "Pt", "Se", "Se", "Pt", "Se", "Se", "Pt", "Se", "Se", "Pt", "Se", "Se", "Pt", "Se", "Se", "Pt", "Se", "Se", "Pt", "Se", "Se", "Ru", "Ru", "Ru", "Ru", "Ru", "Ru", "Ru", "Ru", "Ru", "Ru", "Ru", "Al", "Al", "Al", "Al", "Al", "Al", "Al", "Al", "Al", "Al", "Al", "Ru", "Ru", "Ru", "Ru", "Ru", "Ru", "Ru", "Ru", "Ru", "Ru", "Ru", "Al", "Al", "Al", "Al", "Al", "Al", "Al", "Al", "Al", "Al", "Al", "Ru", "Ru", "Ru", "Ru", "Ru", "Ru", "Ru", "Ru", "Ru", "Ru", "Ru", "Al", "Al", "Al", "Al", "Al", "Al", "Al", "Al", "Al", "Al", "Al", "Ru", "Ru", "Ru", "Ru", "Ru", "Ru", "Ru", "Ru", "Ru", "Ru", "Ru", "Al", "Al", "Al", "Al", "Al", "Al", "Al", "Al", "Al", "Al", "Al", "Ru", "Ru", "Ru", "Ru", "Ru", "Ru", "Ru", "Ru", "Ru", "Ru", "Ru", "Al", "Al", "Al", "Al", "Al", "Al", "Al", "Al", "Al", "Al", "Al", "Ru", "Ru", "Ru", "Ru", "Ru", "Ru", "Ru", "Ru", "Ru", "Ru", "Ru", "Al", "Al", "Al", "Al", "Al", "Al", "Al", "Al", "Al", "Al", "Al"], "positions_A": [[-8.988, 7.061, 21.017], [-8.957, 9.169, 22.339], [-7.293, 8.199, 19.53], [-5.325, 7.194, 20.923], [-5.407, 9.261, 22.302], [-3.404, 8.309, 19.672], [-7.184, 10.346, 20.972], [-7.161, 12.467, 22.418], [-5.272, 11.514, 19.782], [-9.015, 13.523, 21.125], [-8.998, 15.687, 22.461], [-7.115, 14.567, 19.842], [-3.491, 10.371, 21.117], [-3.467, 12.428, 22.508], [-1.473, 11.421, 19.457], [-5.298, 13.548, 21.177], [-5.296, 15.681, 22.533], [-3.338, 14.672, 19.811], [-7.116, 16.692, 21.114], [-7.076, 18.88, 22.344], [-5.257, 17.788, 19.648], [0.206, 10.298, 21.082], [0.237, 12.397, 22.42], [2.092, 11.233, 19.757], [-1.65, 13.46, 21.181], [-1.584, 15.573, 22.5], [0.149, 14.366, 19.662], [-3.478, 16.736, 21.219], [-3.544, 18.942, 22.419], [-1.653, 17.724, 19.871], [0.208, 16.654, 21.145], [0.162, 18.823, 22.443], [1.924, 17.815, 19.756], [-1.643, 19.923, 21.11], [-1.656, 22.059, 22.424], [0.167, 20.928, 19.75], [-0.055, 0.037, 17.537], [-2.114, 2.336, 17.543], [-5.02, -0.648, 17.469], [-8.004, -3.538, 17.454], [-0.913, 7.547, 17.552], [-4.092, 4.729, 17.484], [-7.044, 1.743, 17.485], [-9.967, -1.222, 17.477], [-2.958, 9.819, 17.613], [-6.073, 6.942, 17.692], [-9.054, 4.123, 17.47], [-8.573, 6.656, 17.28], [-10.563, -3.748, 17.294], [-2.549, -0.259, 17.278], [-5.494, 9.573, 17.277], [-9.504, 1.446, 17.304], [-1.497, 4.92, 17.313], [-4.58, 2.024, 17.324], [-7.506, -0.827, 17.308], [-0.478, 10.153, 17.27], [-3.508, 7.234, 17.263], [-6.571, 4.298, 17.308], [-9.546, -4.931, 15.324], [-0.502, 3.771, 15.324], [-3.517, 0.87, 15.324], [-6.532, -2.03, 15.324], [-10.551, 2.611, 15.324], [-2.512, 6.092, 15.324], [-5.527, 3.191, 15.324], [-8.541, 0.29, 15.324], [-1.507, 11.313, 15.324], [-4.522, 8.412, 15.324], [-7.536, 5.511, 15.324], [-7.034, 8.122, 15.37], [-9.044, -2.321, 15.37], [-1.005, 1.16, 15.37], [-4.019, -1.74, 15.37], [-8.039, 2.901, 15.37], [-11.053, 0.0, 15.37], [-3.014, 3.481, 15.37], [-6.029, 0.58, 15.37], [-10.048, 5.221, 15.37], [-2.01, 8.702, 15.37], [-5.024, 5.802, 15.37], [-8.039, -3.481, 13.268], [-10.048, -1.16, 13.268], [-2.01, 2.321, 13.268], [-5.024, -0.58, 13.268], [-9.044, 4.061, 13.268], [-1.005, 7.542, 13.268], [-4.019, 4.641, 13.268], [-7.034, 1.74, 13.268], [-11.053, -6.382, 13.268], [-3.014, 9.862, 13.268], [-6.029, 6.962, 13.268], [-5.527, -3.191, 13.248], [-7.536, -0.87, 13.248], [-10.551, -3.771, 13.248], [-2.512, -0.29, 13.248], [-6.532, 4.351, 13.248], [-9.546, 1.45, 13.248], [-1.507, 4.931, 13.248], [-4.522, 2.03, 13.248], [-8.541, 6.672, 13.248], [-0.502, 10.153, 13.248], [-3.517, 7.252, 13.248], [-6.532, -2.03, 11.163], [-8.541, 0.29, 11.163], [-0.502, 3.771, 11.163], [-3.517, 0.87, 11.163], [-7.536, 5.511, 11.163], [-10.551, 2.611, 11.163], [-2.512, 6.092, 11.163], [-5.527, 3.191, 11.163], [-9.546, -4.931, 11.163], [-1.507, 11.313, 11.163], [-4.522, 8.412, 11.163], [-4.019, -1.74, 11.192], [-6.029, 0.58, 11.192], [-9.044, -2.321, 11.192], [-1.005, 1.16, 11.192], [-5.024, 5.802, 11.192], [-8.039, 2.901, 11.192], [-11.053, 0.0, 11.192], [-3.014, 3.481, 11.192], [-7.034, 8.122, 11.192], [-10.048, 5.221, 11.192], [-2.01, 8.702, 11.192], [-5.024, -0.58, 9.123], [-7.034, 1.74, 9.123], [-10.048, -1.16, 9.123], [-2.01, 2.321, 9.123], [-6.029, 6.962, 9.123], [-9.044, 4.061, 9.123], [-1.005, 7.542, 9.123], [-4.019, 4.641, 9.123], [-8.039, -3.481, 9.123], [-11.053, -6.382, 9.123], [-3.014, 9.862, 9.123], [-2.512, -0.29, 9.08], [-4.522, 2.03, 9.08], [-7.536, -0.87, 9.08], [-10.551, -3.771, 9.08], [-3.517, 7.252, 9.08], [-6.532, 4.351, 9.08], [-9.546, 1.45, 9.08], [-1.507, 4.931, 9.08], [-5.527, -3.191, 9.08], [-8.541, 6.672, 9.08], [-0.502, 10.153, 9.08], [-3.517, 0.87, 7.026], [-5.527, 3.191, 7.026], [-8.541, 0.29, 7.026], [-0.502, 3.771, 7.026], [-4.522, 8.412, 7.026], [-7.536, 5.511, 7.026], [-10.551, 2.611, 7.026], [-2.512, 6.092, 7.026], [-6.532, -2.03, 7.026], [-9.546, -4.931, 7.026], [-1.507, 11.313, 7.026], [-1.005, 1.16, 7.06], [-3.014, 3.481, 7.06], [-6.029, 0.58, 7.06], [-9.044, -2.321, 7.06], [-2.01, 8.702, 7.06], [-5.024, 5.802, 7.06], [-8.039, 2.901, 7.06], [-11.053, 0.0, 7.06], [-4.019, -1.74, 7.06], [-7.034, 8.122, 7.06], [-10.048, 5.221, 7.06]]}}], "notes_on_the_results": {"notes": ["a bond in the sheet has changed by over 10%, so the barriers only say where the free sheet's edges would lie"]}, "run_times": ["starting structure from the learned potential PET-MAD, 2 runs (146 to 168 atoms): 88 to 145 s each on 16 vCPUs (AMD EPYC).", "r²SCAN+rVV10 relaxation in our DFT code, 2 runs (146 to 168 atoms): 491 to 1,145 s each on 60 vCPUs (AMD EPYC).", "r²SCAN+rVV10 single point in our DFT code, 2 runs (146 to 168 atoms): 299 to 455 s each on 60 vCPUs (AMD EPYC).", "r²SCAN+rVV10 single points on the whole and its two parts in our DFT code, 2 runs (146 to 168 atoms): 184 to 326 s each on 60 vCPUs (AMD EPYC)."]}